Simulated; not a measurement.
{"formula": "TiPtBi", "space_group": "R-3m", "property": "orbital make-up of the electronic states", "method": {"name": "r²SCAN+rVV10, with Löwdin's projections of the states", "program": "our DFT code", "known_error": "In our tests on 61 crystals, our DFT code and VASP agreed within 0.05 eV on a centre and 1 point on a share nine times in ten, but another choice of orbitals often changes a share by 10 to 60% of itself, and typically moves a centre by 0.1 eV, or by 0.3 for an early metal's d and 0.7 for a metal's p."}, "notes": ["Our DFT code projects the states on free atoms' orbitals, made orthogonal by Löwdin's method, and our own script averages over energy, so counts and shares are approximate.", "A shell's centre is the mean energy of the middle 80% of its filled states, over all its element's atoms, and its marks are the means around their 10% and 90% points. Its count includes its share of the bonds, so a formally empty shell has one too.", "Energies are from the Fermi level, and states are counted down to −12 eV, or −17 for Ti 3d, Bi 6s and Bi 6p. A shell may have gaps between its marks, so its centre is a mean and needn't be a level. Weight in a distant band can pull a mark far out, and the centre too.", "Densities of states are of both spins, and are converged to about 5%, except beside narrow peaks and in dips. Those at the Fermi level are averaged over about 0.1 eV, so beside a steep edge they take in its tail.", "The rest of the states lies in shells that aren't named, such as most elements' outer s, or in no orbital, as between the atoms. Most metals' empty p shells aren't projected on, so their neighbours' counts and shares take in part of that weight.", "These states are calculated without spin–orbit coupling, which would split Bi 6p and Pt 5d."], "values": {"filled_shells": {"Ti 3d": {"electrons_per_atom": 2.7, "centre_eV": -2.37, "lower_mark_eV": -4.9, "upper_mark_eV": -0.5}, "Pt 5d": {"electrons_per_atom": 8.8, "centre_eV": -4.29, "lower_mark_eV": -5.1, "upper_mark_eV": -3.3}, "Bi 6s": {"electrons_per_atom": 1.9, "centre_eV": -10.84, "lower_mark_eV": -11.9, "upper_mark_eV": -5.1}, "Bi 6p": {"electrons_per_atom": 3.5, "centre_eV": -2.68, "lower_mark_eV": -5.5, "upper_mark_eV": -0.6}}, "states_at_the_fermi_level_per_eV_per_atom": 0.54, "mean_states_per_eV_per_atom_in_ranges_from_the_fermi_level": {"−1.5 to 0 eV": 0.69, "−0.3 to 0 eV": 0.42, "0 to 0.3 eV": 0.52, "0 to 1.5 eV": 0.82}, "shares_at_the_fermi_level_percent": {"Ti 3d": 52, "Bi 6p": 30, "Pt 5d": 9, "Bi 6s": 2, "the rest": 7}, "states_at_the_fermi_level_per_eV_per_atom_of_its_element": {"Ti 3d": 0.83, "Pt 5d": 0.15, "Bi 6s": 0.036, "Bi 6p": 0.48}}, "structure": {"cell": {"a": 4.428, "c": 24.624}, "sites": [["Ti", "6c", 0, 0, 0.1279], ["Pt", "6c", 0, 0, 0.2273], ["Bi", "6c", 0, 0, 0.3883]], "relaxed_in": "r²SCAN+rVV10", "starting_structure": "a calculated one from the Alexandria database"}, "ground_state": {"method": "r²SCAN+rVV10", "program": "our DFT code", "energy_above_hull_meV_per_atom": 83, "magnetic_order": "none"}, "notes_on_the_results": {"notes": ["Within 1.5 eV of the Fermi level the density of states, per eV and atom and averaged over about 0.1 eV, is highest (1.93) at +1.15 eV. Within 1.5 eV of the Fermi level it is lowest (0.26) at +0.80 eV."]}, "run_times": {"this_property": ["Our DFT code, r²SCAN+rVV10 single point with density of states (6 atoms, 9×9×9 k-mesh, 17×17×17 k-mesh for the density of states): 24 s on 16 vCPUs (Intel Xeon)."]}}